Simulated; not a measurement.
{"material": "A free film of antipolar orthorhombic (Pbca) Hf0.5Zr0.5O2 with (100) faces, 6 layers of cations thick, at its crystal's own lattice, with 1 × (O replaced by 2 Cl) on each face of the cell", "series": [], "method": "Plane-wave PAW DFT in VASP 6.6.1, with static nuclei and a 600 eV cutoff, on a neutral periodic film of Zr6Hf6O22Cl4 with 14 Å of vacuum and a dipole correction. It was cut from the crystal's r²SCAN+rVV10 structure (indexed on a cell of 10.023, 5.238 and 5.063 Å at 90.0°, 90.0° and 90.0°), with a face of 5.063 × 5.238 Å at 90.0°. Hf and Zr fill alternate planes, which cross the film. Energies are on a 2×2 k-mesh that is shifted off Γ. Levels are on a 2×2 one with Γ, which can miss a band's edge, and so are HSE06's energies, as differences from r²SCAN+rVV10's. One-shot HSE06 is HSE06's energy and levels on r²SCAN+rVV10's orbitals, without self-consistency. There is no vibrational energy, substrate or electrode. The learned potential PET-MAD, with an electrostatic term of ours, relaxed 429 arrangements of a face on 1 cut of the crystal, with the inside held, and then 44 whole films. It also relaxed 5 starts made from the forms that like films take at another thickness or strain, in a smaller cell or in a like compound, or from its own with Hf and Zr exchanged. With steps from PET-MAD, r²SCAN+rVV10 relaxed 6 structures, and this is the lowest that keeps the phase. The others ended +0.02, +0.03, +0.07, +0.09 and +0.13 eV from it. No larger cell was searched, and no other phase unless this film or a like one fell into it. Every atom was free, with no symmetry. The other functionals' values are single points on that structure and on its crystal's. By our own marks, a film keeps its phase if at most a twentieth of its middle layers' bonds break, as few are new, and as vectors they lie within 0.35 Å of the crystal's on average. A bond that moves by over 1.2 Å counts as broken.", "known_errors": ["We have no measured energy for this sort of ending.", "The crystals' ionisation energies in HSE06, one-shot or self-consistent, against 9 from photoemission on oxides and GaN: 7% off on average (our mark is 10%), and 3 are too large in size; the changes between them are 71% off (mark 50%), and 24 of 27 go the right way. This missed our marks.", "A search with twice the effort, from another seed, found a lower form, by over 0.02 J/m², in 3 of 34 films with an ending or moved ions that keep their phase. The largest gain was 0.09 J/m², or 8% of their mean surface energy.", "The records give the forms so found, but a film with no such start may have missed as much.", "In PBEsol, Quantum ESPRESSO's energies for each area differ from VASP's by 1.1% on average, in 82 of our bare films.", "On average over the 306 of our bare Hf0.5Zr0.5O2 films that had both, one-shot HSE06 differs from self-consistent HSE06 by 0.2% in the energy for each area, +0.05 eV (+0.6%) in the ionisation energy and +0.13 eV (+2.4%) in the gap."], "doubts": ["Some of these results are doubtful; see the notes after them."], "thickness_at_the_crystal's_density_nm": 1.5, "r²SCAN+rVV10_phase": "Of the 40 bonds that its middle has as cut, it has broken 0, and it has made 0 new. As vectors they lie 0.04 Å from the crystal's. The coordination there is 6.8. So it keeps its phase.", "energies": {"about": "The film's energy over that of its crystal and the gases, for the area of its two faces, so it's their mean. The cell takes up 4 HCl and gives off 2 H2O, as free molecules at 0 K.", "surface_energy_J_per_m2": {"spread_as_percent_of_the_main_value": 19}, "the_compound's_usual_phase": "monoclinic (P2₁/c)", "the_film's_energy_over_that_phase's_crystal_and_the_gases_meV_per_cation": {"r²SCAN+rVV10": 356.8, "r²SCAN": 350.8, "PBEsol": 313.9, "LDA": 299.5, "one-shot HSE06": 343.8, "HSE06": 342.8}, "its_own_crystal's_part_of_that_meV_per_cation": {"r²SCAN+rVV10": 21.6, "r²SCAN": 40.9, "PBEsol": 40.9, "LDA": 26.8, "one-shot HSE06": 54.8, "HSE06": 55.4}, "coverage": "3.77 × (O replaced by 2 Cl) per nm²", "energy_of_the_change_from_the_bare_film_eV": {"for": "each (O replaced by 2 Cl)", "r²SCAN+rVV10": -1.687, "r²SCAN": -1.427, "PBEsol": -1.391, "LDA": -1.76, "one-shot HSE06": -1.325, "HSE06": -1.327, "methods_agree_on_the_sign": "yes"}}, "r²SCAN+rVV10_stress": {"about": "The film's stress beyond its crystal's, as the mean of its two faces. It's positive where a face would shrink, and x is along the cell's first axis.", "surface_stress_N_per_m": {"xx": -4.21, "yy": -2.13, "xy": 0.0}}, "levels_eV": {"the_top's_vacuum_over_the_bottom's": {"r²SCAN+rVV10": 0.0, "r²SCAN": 0.0, "PBEsol": 0.0, "LDA": 0.0, "HSE06": 0.0}, "about_the_edges": "Against the vacuum beside each face. The film's own edges are its last filled and first empty levels, wherever in the film they lie. The crystal's edges are those of the bulk, placed by the mean potential at the middle layers' cations, so they leave out surface states and confinement.", "the_film's_own_edges": {"r²SCAN+rVV10": {"top": {"ionisation_energy": 7.76, "electron_affinity": 4.41}, "bottom": {"ionisation_energy": 7.76, "electron_affinity": 4.41}, "gap": 3.35}, "one-shot HSE06": {"top": {"ionisation_energy": 8.41, "electron_affinity": 3.93}, "bottom": {"ionisation_energy": 8.41, "electron_affinity": 3.94}, "gap": 4.48}, "HSE06": {"top": {"ionisation_energy": 8.39, "electron_affinity": 4.04}, "bottom": {"ionisation_energy": 8.39, "electron_affinity": 4.04}, "gap": 4.34}}, "the_crystal's_edges": {"r²SCAN+rVV10": {"top": {"ionisation_energy": 8.99, "electron_affinity": 4.52}, "bottom": {"ionisation_energy": 8.99, "electron_affinity": 4.52}, "gap": 4.48}, "one-shot HSE06": {"top": {"ionisation_energy": 9.75, "electron_affinity": 4.04}, "bottom": {"ionisation_energy": 9.75, "electron_affinity": 4.04}, "gap": 5.71}, "HSE06": {"top": {"ionisation_energy": 9.77, "electron_affinity": 4.15}, "bottom": {"ionisation_energy": 9.77, "electron_affinity": 4.15}, "gap": 5.62}}, "change_in_the_crystal's_ionisation_energy_from_the_bare_film_as_the_faces'_mean": {"r²SCAN+rVV10": 1.15, "one-shot HSE06": 1.15, "HSE06": 1.18, "methods_agree_on_the_sign": "yes"}}, "r²SCAN+rVV10_structure": {"about": "Coordinations are Hoppe's effective ones, with their weighted bond lengths. An anion's charge is Bader's, with its hydrogens'. A face's anions are those down to 1.2 Å under its outer layer of cations.", "space_group_within_0.05_A": "P2_1", "its_cut_leaves_two_like_faces": true, "the_crystal": {"coordination": 6.9, "bond_A": 2.141, "bader_charge_e": 2.67, "anions": ["8 O on 3 cations at 2.11 Å, -1.33 e", "8 O on 4 cations at 2.18 Å, -1.34 e"]}, "layers_of_cations_from_the_top": {"coordination": [6.2, 6.8, 6.8, 6.8, 6.8, 6.2], "bond_A": [2.21, 2.142, 2.141, 2.141, 2.142, 2.209], "bader_charge_e": [2.57, 2.67, 2.67, 2.67, 2.67, 2.57]}, "spacings_between_them_A": [2.329, 2.7, 2.314, 2.7, 2.329], "their_changes_from_the_crystal's_percent": [0.7, 0.1, 0.1, 0.1, 0.7], "each_face's_anions_and_any_foreign_ones_inside": {"top": ["2 Cl on 2 cations at 2.61 Å, -0.64 e", "1 O on 2 cations at 1.91 Å, -1.15 e", "2 O on 4 cations at 2.18 Å, -1.36 e"], "bottom": ["2 Cl on 2 cations at 2.61 Å, -0.64 e", "1 O on 2 cations at 1.91 Å, -1.15 e", "2 O on 4 cations at 2.18 Å, -1.36 e"]}, "cell_A": [[5.063, 0.0, 0.0], [0.0, 5.238, 0.0], [0.0, 0.0, 30.1]], "fractional_positions": {"Cl": "0.0218 0.6974 0.7677; 0.5610 0.3052 0.7646; 0.9428 0.8051 0.2355; 0.4812 0.1968 0.2323", "O": "0.0775 0.1689 0.7334; 0.4972 0.7527 0.6766; 0.9977 0.7302 0.6714; 0.5009 0.2426 0.6646; 0.9966 0.2512 0.6549; 0.3706 0.6282 0.5966; 0.8760 0.8738 0.5962; 0.3780 0.1315 0.5724; 0.8716 0.3785 0.5681; 0.5010 0.7348 0.5080; 0.0083 0.7573 0.5071; 0.4962 0.2573 0.4930; 0.0034 0.2348 0.4921; 0.6329 0.8784 0.4320; 0.1266 0.6314 0.4278; 0.6285 0.3737 0.4039; 0.1340 0.1281 0.4035; 0.5078 0.7511 0.3453; 0.0034 0.7424 0.3355; 0.5067 0.2301 0.3287; 0.0071 0.2524 0.3235; 0.4260 0.6679 0.2668", "Zr": "0.7757 0.0261 0.7063; 0.7394 0.5302 0.6268; 0.7492 0.0300 0.5384; 0.7553 0.5301 0.4617; 0.7650 0.0301 0.3733; 0.7287 0.5261 0.2938", "Hf": "0.2332 0.4629 0.7048; 0.2515 0.9629 0.6296; 0.2466 0.4615 0.5385; 0.2578 0.9615 0.4616; 0.2529 0.4628 0.3705; 0.2711 0.9628 0.2953"}}, "notes_on_the_results": {"doubts": ["The bare film that its change counts from is only metastable, 0.36 J/m² over one that has left the phase, in r²SCAN+rVV10."]}, "run_times": ["a crystal's r²SCAN+rVV10 relaxation in VASP, with steps from PET-MAD, 2 runs (12 to 24 atoms): 255 to 776 s each on 16 vCPUs (AMD EPYC).", "a search of the faces with the learned potential PET-MAD, 5 runs (36 to 38 atoms): 113 to 220 s each on 16 vCPUs (AMD EPYC, Intel Xeon).", "a film's r²SCAN+rVV10 relaxation in VASP, with steps from PET-MAD, 10 runs (36 to 38 atoms): 317 to 788 s each on 16 vCPUs (AMD EPYC, Intel Xeon).", "relaxations with the learned potential PET-MAD, 10 runs (36 to 38 atoms): 15 to 100 s each on 8 vCPUs (AMD EPYC, Intel Xeon).", "a film's single points in VASP, in r²SCAN+rVV10, r²SCAN, PBEsol and the LDA, with Bader's charges by critic2, 2 runs (36 to 38 atoms): 619 to 710 s each on 16 vCPUs (AMD EPYC).", "a film's one-shot HSE06 single point in VASP, after one in r²SCAN+rVV10, 2 runs (36 to 38 atoms): 341 to 384 s each on 16 vCPUs (AMD EPYC, Intel Xeon).", "a film's HSE06 single point in VASP, after one in r²SCAN+rVV10, 2 runs (36 to 38 atoms): 1,711 to 2,764 s each on 32 vCPUs (AMD EPYC, Intel Xeon).", "a crystal's single points in VASP, in r²SCAN+rVV10, r²SCAN, PBEsol and the LDA, with Bader's charges by critic2 (24 atoms): 262 s on 8 vCPUs (Intel Xeon).", "a crystal's one-shot HSE06 single point in VASP, after one in r²SCAN+rVV10, 2 runs (24 atoms): 183 to 281 s each on 16 vCPUs (AMD EPYC, Intel Xeon).", "a crystal's HSE06 single point in VASP, after one in r²SCAN+rVV10, 3 runs (12 to 24 atoms): 929 to 4,930 s each on 32 vCPUs (AMD EPYC).", "a crystal's single points in VASP, in r²SCAN+rVV10, r²SCAN, PBEsol and the LDA, with Bader's charges by critic2, 2 runs (12 to 24 atoms): 322 to 505 s each on 16 vCPUs (AMD EPYC).", "a crystal's one-shot HSE06 single point in VASP, after one in r²SCAN+rVV10 (12 atoms): 210 s on 8 vCPUs (AMD EPYC).", "a molecule's r²SCAN+rVV10 relaxation in VASP, and its single points in the other functionals, 2 runs (2 to 3 atoms): 239 to 457 s each on 16 vCPUs (AMD EPYC)."]}